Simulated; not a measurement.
{"formula": "BaPd2AsP", "space_group": "I4/mmm", "property": "electric field gradients and quadrupole couplings", "method": {"name": "r²SCAN", "program": "dft", "known_error": "In our tests on 74 crystals, 83 quadrupole couplings of various elements lay typically 10% from the measured ones, and within 25% four times in five, though small ones can be far off."}, "notes": ["The gradients are for atoms at rest. Vzz is the tensor's principal value of largest size. A coupling is the size of eQVzz/h, for the isotope's tabulated quadrupole moment Q (Stone, IAEA, INDC(NDS)-0833, 2021). A site's number counts its element's sites in the structure's order."], "caution": "Some of these results are doubtful; see the notes after them.", "structure": {"cell": {"a": 4.474, "c": 20.523}, "sites": [["Ba", "4e", 0, 0, 0.1275], ["Pd", "4c", 0, 0.5, 0], ["Pd", "4e", 0, 0, 0.2964], ["As", "4e", 0, 0, 0.4333], ["P", "4d", 0, 0.5, 0.25]], "relaxed_in": "r²SCAN", "starting_structure": "a calculated one, made by putting other elements into a structure from the Materials Project or the Crystallography Open Database and relaxing it with the learned potential PET-OMat"}, "values": {"sites": {"Ba": {"Vzz_1e21_V_per_m2": -2.99, "asymmetry": 0.0, "isotope": "137Ba", "quadrupole_coupling_size_MHz": 17.0, "highest_NQR_line_MHz": 8.52}, "Pd1": {"Vzz_1e21_V_per_m2": null}, "Pd2": {"Vzz_1e21_V_per_m2": null}, "As": {"Vzz_1e21_V_per_m2": 12.6, "asymmetry": 0.0, "Vzz_axis": "along c (along its bonds to As and Pd)", "isotope": "75As", "quadrupole_coupling_size_MHz": 94.6, "highest_NQR_line_MHz": 47.3}, "P": {"Vzz_1e21_V_per_m2": -6.42, "asymmetry": 0.0}}}, "ground_state": {"method": "r²SCAN", "program": "dft", "energy_above_hull_meV_per_atom": 15, "magnetic_order": "none"}, "notes_on_the_results": {"notes": ["In 10²¹ V/m², Vzz comes out as +6.04 (asymmetry 0.01) at Pd1 and +2.12 (asymmetry 0.00) at Pd2. That isn't given as a value, since it's what is left of large parts that cancel, on which our codes have disagreed.", "By Löwdin's projections, As's p orbital along the axis of Vzz holds 1.09 electrons, and the two across it 1.27 each on average. These counts move charge from anions to cations, so they compare only between sites with like neighbours, and to about 0.03 electron. In our tests an imbalance of under 0.2 electron followed the gradient poorly.", "At Ba and P, a coarser mesh of k-points may change the gradient by up to a quarter, or by 0.04 × 10²¹ V/m² where it is small."]}, "run_times": {"this_property": ["r²SCAN single point with electric field gradients, 2 runs (10 atoms): 10 s (1,125 k-points) and 21 s (1,944 k-points) on 16 vCPUs (AMD EPYC).", "r²SCAN single point (10 atoms, 512 k-points): 29 s on 4 vCPUs (AMD EPYC).", "Together these used 10 vCPU-minutes."]}}